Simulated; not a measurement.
{"formula": "InSbS4", "space_group": "P2/m", "property": "electronic permittivity and Born charges", "method": {"name": "HSE06 perturbation theory, with the ions held, on the structure from r²SCAN+rVV10", "program": "dft", "known_error": "In our tests of HSE06 on 19 crystals without moments, the electronic permittivity was typically 2% from the measured one, and at worst 35% too low."}, "notes": ["The indices and the reflectance, at normal incidence, hold well below the gap and above the vibrations, and the polarisability is by Clausius and Mossotti's relation. A single permittivity is a mean over directions, and the single index and the reflectance follow from the mean electronic permittivity. The principal indices are listed lowest first, and the birefringence is their spread.", "Tensors have x along a and y in the plane of a and b, and a Born tensor is that of the atom at its site's listed position, with a row for each direction of the field. An element's sites are numbered in the structure's order.", "The structure's stability wasn't tested in HSE06.", "The values leave out spin–orbit coupling.", "The remaining notes are on the crystal's structure and ground state.", "Without spin–orbit coupling, a narrow gap in r²SCAN+rVV10 of a compound of Sb, Te, Hg or Tl can be too wide as well as too narrow."], "caution": "Some of these results are doubtful; see the notes after them.", "values": {"electronic_permittivity": 6.92, "refractive_index": 2.63, "principal_refractive_indices": [2.352, 2.727, 2.79], "birefringence": 0.438, "reflectance_below_the_gap": 0.202, "electronic_polarisability_Å3_per_formula_unit": 21.9, "electronic_permittivity_tensor": [[7.43, 0, -0.04], [0, 7.78, 0], [-0.04, 0, 5.53]], "born_charges_e": [{"site": "In", "mean": 3.35, "tensor": [[4.61, 0, -0.42], [0, 3.86, 0], [-0.27, 0, 1.58]]}, {"site": "Sb", "mean": 4.33, "tensor": [[4.65, 0, 0.21], [0, 6.25, 0], [0.3, 0, 2.08]]}, {"site": "S1", "mean": -1.9, "tensor": [[-2.2, 0, -0.07], [0, -2.78, 0], [0.02, 0, -0.71]]}, {"site": "S2", "mean": -1.94, "tensor": [[-2.43, 0, 0.17], [0, -2.27, 0], [-0.03, 0, -1.11]]}]}, "structure": {"cell": {"a": 6.381, "b": 3.666, "c": 5.909, "beta": 89.8}, "sites": [["In", "1a", 0, 0, 0], ["Sb", "1e", 0.5, 0.5, 0], ["S", "2m", 0.3423, 0, 0.251], ["S", "2n", 0.1817, 0.5, 0.7544]], "relaxed_in": "r²SCAN+rVV10", "starting_structure": "a calculated one from the Alexandria database"}, "ground_state": {"method": "r²SCAN+rVV10", "program": "dft", "energy_above_hull_meV_per_atom": 66, "magnetic_order": "none"}, "notes_on_the_results": {"notes": ["Light that passes straight through the layers has indices of 2.727 and 2.790, which differ by 0.064.", "Where the gap without exact exchange is narrow or closed, as it is here, HSE06's electronic permittivity can be far off."]}, "run_times": {"this_property": ["HSE06 single point (6 atoms, 60 k-points): 12 s on 16 vCPUs (AMD EPYC).", "HSE06 DFPT permittivity and Born charges with their ground state (6 atoms, 60 k-points, further k-points of its own for the field's response): 2.0 min on 16 vCPUs (AMD EPYC).", "Together these used 35 vCPU-minutes."]}}